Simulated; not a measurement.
{"step": "Si–Si + H₂O → Si–OH + H–Si", "site": "a vacancy of O", "place": "1.9 Å into the amorphous SiO₂ from interface 1, orthorhombic HfO₂(100) under amorphous SiO₂", "stack": "orthorhombic HfO₂(100) on amorphous SiO₂", "series": ["the reactions of one O vacancy (at O254, a vacancy of O) in a stack of orthorhombic HfO₂(100) on amorphous SiO₂, by the reagent", "the step Si–Si + H₂O → Si–OH + H–Si, at the O vacancy of amorphous SiO₂ in a stack of orthorhombic HfO₂(100) on amorphous SiO₂, by its depth at interface 1, orthorhombic HfO₂(100) under amorphous SiO₂", "Si–Si + H₂O → Si–OH + H–Si, at the vacancy that O254 leaves in a stack of orthorhombic HfO₂(100) on amorphous SiO₂, and in stacks of the same bonding, by the share of Zr among Hf and Zr"], "model": "The clean cell has 261 atoms and is 11.3 × 11.3 Å in the plane. It repeats 13 Å of orthorhombic HfO₂ and 13 Å of amorphous SiO₂, with no vacuum. The periodic stack has 13 Å of orthorhombic HfO₂(100), at its own lattice, and 13 Å of amorphous SiO₂, with two abrupt interfaces and no hydrogen. The crystal's longest axis is normal to the interfaces, so it is polarised along them, and not across them. The glass was melted and quenched between the crystal's faces, with springs to keep the crystal whole, on the learned potential NEP89, and then annealed on the learned potential PET-MAD, while a restraint kept the layers from polarising along the normal. This one was chosen from 8 that r²SCAN relaxed, by their energies, gaps, built-in fields and odd coordinations. r²SCAN aged it by keeping whichever of 210 local disturbances lowered it, and relaxed its atoms and its period. It is one model of many possible local structures.", "method": "Plane-wave PAW DFT in our DFT code, with waves that fade out about a cutoff of 510 eV and end at 561, the one k-point (¼, ¼, ¼) and 0.01 eV of Gaussian smearing. A model of springs sketched routes for this step, with its possible partners and the sides from which they meet. PET-MAD and another learned potential followed those, and proposed 6 routes. The meta-GGA r²SCAN took a single point at each one's top, and relaxed the ends of each, with all atoms free in a fixed lattice. It ran a climbing-image nudged elastic band of five inner images on 2 of them, and the one with about the lowest top is given, with a preference for the named bonds and for low ends. The screened hybrid HSE06 then relaxed that route's ends and band again. The values in the double range-separated hybrid HISS are single points on HSE06's structures. The values in r²SCAN+rVV10 and the GGA RPBE are single points on r²SCAN's structures. The periodic images of each stage's fitted dipole are removed by this study's own model of layered dielectrics. Every functional's start, top and end were solved with a search for lower electronic states. This is one step at one site of one model, and another mechanism can be lower. The energies have no vibrations, tunnelling or temperature.", "known_errors": "Against 10 measured activation energies of H₂'s reaction with dangling bonds and of the H's loss, with zero-point terms, HSE06 was 0.35 eV off on average (16% of their size). That missed our marks, but beat predicting no change between like cases. The others' mean misses were: HISS 0.36 eV (17%), r²SCAN 0.39 eV (18%). At the Si and Ge of a channel, its barriers counted from H₂ in the gas were on average 0.33 eV too low (21%), and its energies to free an H atom 0.48 eV too high (18%). Some of the measured barriers count from H₂ dissolved in the oxide, which could move that first error by 0.1 eV (6%) either way. Those are all in Si, SiGe, SiC or SiO₂, and no other material's, passivant's or step's energy was checked. In 162 cases drawn at random, a wider search from another seed found a top over 0.1 eV lower in r²SCAN for 11, by up to 1.05 eV (65% of its barrier). In 124 cases, VASP's r²SCAN barrier on the same structures differed by 0.01 eV on average (0.9%). A site alone was relaxed once from the clean stack's structure, with no search for lower forms. ", "notes": ["In HSE06 and r²SCAN the step between the relaxed ends differs from its name, as Si169–H264 also forms."], "conventions": "The reaction energy is the end's less the start's. Each is this route's own local minimum, with the reactants or the products side by side, and their lowest form can lie well under it. Atoms keep their numbers in the clean stack, but for added ones and the site's own H, which follow those, and z runs across the layers. Each near atom is given in one periodic image, so a bond may cross the cell's edge. An IAO charge is an atom's charge in our DFT code's intrinsic atomic orbitals.", "bonds_in_HSE06": {"broken": ["Hf46–O262", "Si162–Si169", "O262–H264"], "formed": ["Hf46–O98", "Hf49–O250", "Si162–H264", "Si169–O262", "Si169–H264"]}, "barrier_eV": {"HSE06": 2.28, "HISS": 2.37, "r²SCAN": 2.18, "r²SCAN+rVV10": 2.2, "RPBE": 2.28}, "reverse_barrier_eV": {"HSE06": 1.8, "HISS": 1.97, "r²SCAN": 1.71, "r²SCAN+rVV10": 1.69, "RPBE": 1.36}, "reaction_energy_eV": {"HSE06": 0.49, "HISS": 0.41, "r²SCAN": 0.47, "r²SCAN+rVV10": 0.51, "RPBE": 0.92}, "eV over the neutral site alone and H₂O in the gas": {"start": {"HSE06": -0.5, "HISS": -0.62, "r²SCAN": -0.78, "r²SCAN+rVV10": -1.05, "RPBE": 0.03}, "top": {"HSE06": 1.79, "HISS": 1.75, "r²SCAN": 1.4, "r²SCAN+rVV10": 1.16, "RPBE": 2.31}, "end": {"HSE06": -0.01, "HISS": -0.21, "r²SCAN": -0.31, "r²SCAN+rVV10": -0.54, "RPBE": 0.95}}, "agreement_of_the_functionals": {"spread_of_the_barrier": "0.19 eV, or 8% of HSE06's barrier", "all_give_the_reaction_energy_one_sign": true}, "paths": {"HSE06": {"distance_along_it_angstrom": [0.0, 1.42, 2.55, 4.17, 5.55, 6.77, 8.18], "uncorrected_energy_eV": [0.0, 0.15, 0.11, 2.3, 0.72, 0.6, 0.5], "lengths_angstrom": {"Hf46–O98": [2.85, 2.93, 2.93, 2.93, 2.78, 2.57, 2.45], "Hf46–O262": [2.36, 2.35, 2.37, 2.13, 2.27, 2.56, 3.52], "Hf49–O250": [3.05, 3.08, 3.07, 3.07, 3.0, 2.73, 2.7], "Si162–Si169": [2.39, 2.4, 2.43, 2.8, 2.94, 3.04, 3.16], "Si162–H264": [3.52, 2.6, 2.34, 1.68, 1.56, 1.52, 1.46], "Si169–O262": [2.68, 2.92, 2.71, 2.41, 1.76, 1.68, 1.63], "Si169–H264": [3.18, 2.91, 2.79, 1.62, 1.59, 1.7, 1.82], "O262–H264": [0.97, 0.97, 0.98, 1.46, 2.28, 2.32, 2.3]}}, "r²SCAN": {"distance_along_it_angstrom": [0.0, 1.61, 2.33, 3.91, 5.28, 6.49, 7.96], "uncorrected_energy_eV": [0.0, 0.13, 0.17, 2.19, 0.69, 0.54, 0.48], "lengths_angstrom": {"Hf46–O98": [2.87, 2.99, 2.97, 2.95, 2.82, 2.61, 2.48], "Hf46–O262": [2.35, 2.35, 2.34, 2.13, 2.26, 2.5, 3.49], "Hf49–O250": [3.06, 3.1, 3.08, 3.08, 3.02, 2.72, 2.7], "Si162–Si169": [2.38, 2.4, 2.42, 2.79, 2.92, 3.02, 3.15], "Si162–H264": [3.51, 2.46, 2.34, 1.68, 1.56, 1.53, 1.47], "Si169–O262": [2.71, 2.94, 2.78, 2.46, 1.78, 1.7, 1.63], "Si169–H264": [3.21, 2.91, 2.7, 1.62, 1.58, 1.68, 1.79], "O262–H264": [0.98, 0.98, 0.98, 1.48, 2.28, 2.32, 2.3]}}}, "hydrogen's_vibrations_in_r²SCAN": {"moving_atoms_with_all_others_held": ["H264"], "harmonic_modes_per_cm": {"start": [603, 1219, 3415], "top": ["964i", 955, 2006], "end": [756, 1053, 2358]}, "zero_point_energy_to_add_eV": {"barrier": {"H": -0.141, "D": -0.1}, "reverse_barrier": {"H": -0.075, "D": -0.053}, "reaction_energy": {"H": -0.066, "D": -0.047}}}, "rates": {"about": "Estimates as (kT/h) exp(−barrier/kT), with any zero-point term above, and with no entropy or tunnelling. They are for atoms that already lie as at that end, so the supply of a reactant isn't in them. A barrier under 0.15 eV has none, nor has a path with no top between its ends, or an end that is held or that lies over a dip. The isotope ratio is from the harmonic partition functions of the modes above. An error of 0.1 eV is a factor of 18 at 125 °C, and of 6 at 400 °C.", "forward at 125 °C": {"log10_per_second": {"HSE06": -14.2, "HISS": -15.3, "r²SCAN": -12.9, "r²SCAN+rVV10": -13.1, "RPBE": -14.2}, "spread_in_decades": 2.4, "rate_over_that_with_D_for_every_moving_H": 3.6}, "forward at 400 °C": {"log10_per_second": {"HSE06": -2.9, "HISS": -3.5, "r²SCAN": -2.1, "r²SCAN+rVV10": -2.3, "RPBE": -2.9}, "spread_in_decades": 1.4, "rate_over_that_with_D_for_every_moving_H": 2.3}, "reverse at 125 °C": {"log10_per_second": {"HSE06": -8.9, "HISS": -11.1, "r²SCAN": -7.8, "r²SCAN+rVV10": -7.5, "RPBE": -3.3}, "spread_in_decades": 7.8, "rate_over_that_with_D_for_every_moving_H": 2.0}, "reverse at 400 °C": {"log10_per_second": {"HSE06": 0.2, "HISS": -1.0, "r²SCAN": 0.9, "r²SCAN+rVV10": 1.1, "RPBE": 3.5}, "spread_in_decades": 4.5, "rate_over_that_with_D_for_every_moving_H": 1.7}}, "electrons_in_HSE06": {"gap of orthorhombic HfO₂, eV": 6.03, "start": {"iao_charges": {"O262": -0.7, "H263": 0.43, "H264": 0.41, "Si169": 1.29, "Si162": 1.42}}, "top": {"iao_charges": {"O262": -0.81, "H263": 0.41, "H264": 0.03, "Si169": 1.53, "Si162": 1.61}, "localised orbitals over the valence edge of orthorhombic HfO₂": [{"eV": 6.11, "spin": "both", "filling": 0.0, "largest_shares": {"Hf41": 0.13, "Si169": 0.12, "H264": 0.08, "Si162": 0.07}}]}, "end": {"iao_charges": {"O262": -0.81, "H263": 0.4, "H264": -0.23, "Si169": 1.7, "Si162": 1.66}}}, "ends_in_HSE06": {"start": [{"atom": "O262", "bonds_angstrom": {"H263": 0.965, "H264": 0.975, "Hf46": 2.363}, "bond_angles_degrees": [105.1, 112.5, 118.3]}, {"atom": "H263", "bonds_angstrom": {"O262": 0.965}}, {"atom": "H264", "bonds_angstrom": {"O262": 0.975}}, {"atom": "Si169", "bonds_angstrom": {"O233": 1.628, "O214": 1.646, "O242": 1.718, "Si162": 2.389}, "bond_angles_degrees": [95.5, 98.1, 104.0, 106.4, 113.7, 132.8]}, {"atom": "Si162", "bonds_angstrom": {"O235": 1.623, "O209": 1.623, "O210": 1.641, "Si169": 2.389}, "bond_angles_degrees": [103.1, 106.5, 106.6, 113.1, 113.5, 113.9]}], "end": [{"atom": "O262", "bonds_angstrom": {"H263": 0.965, "Si169": 1.625}, "bond_angles_degrees": [126.5]}, {"atom": "H263", "bonds_angstrom": {"O262": 0.965}}, {"atom": "H264", "bonds_angstrom": {"Si162": 1.463, "Si169": 1.822}, "bond_angles_degrees": [148.7]}, {"atom": "Si169", "bonds_angstrom": {"O233": 1.614, "O262": 1.625, "O214": 1.626, "O242": 1.718, "H264": 1.822}}, {"atom": "Si162", "bonds_angstrom": {"H264": 1.463, "O235": 1.588, "O209": 1.606, "O210": 1.643}, "bond_angles_degrees": [102.6, 105.2, 107.2, 108.2, 109.9, 123.3]}]}, "near_atoms_in_HSE06_angstrom": {"start": {"H264": [-2.06, -0.12, -0.83], "O262": [-1.31, -0.73, -0.76], "Si169": [1.05, 0.54, -0.9], "Si162": [0.7, -0.22, 1.34], "H263": [-1.55, -1.36, -0.07], "O210": [-0.87, -0.26, 1.79], "O233": [1.14, -0.79, -1.83], "O214": [0.26, 1.63, -1.85], "O235": [1.14, -1.79, 1.36], "O209": [1.48, 0.68, 2.44], "O242": [2.66, 1.07, -1.21], "Hf46": [-0.54, -1.8, -2.73], "O213": [-1.78, 2.79, 0.95], "O241": [-3.0, 1.47, -1.26], "Si182": [-1.59, 0.05, 3.21], "O121": [-1.44, -0.09, -3.41], "O141": [3.71, 0.16, 0.93], "O194": [0.36, 3.0, 2.47], "Si185": [0.74, 1.74, 3.42], "Hf41": [-1.48, 1.98, -3.03], "Si165": [-2.69, 2.88, -0.38], "O135": [1.53, 3.59, -0.7], "O243": [-2.12, -2.8, -2.16], "Si186": [1.21, -2.9, 2.56], "Si154": [3.97, 1.33, -0.16], "O232": [-1.42, -3.85, 0.53], "O190": [-1.77, 3.52, -1.57], "Hf44": [2.92, -0.66, -3.0], "Hf50": [1.93, 2.96, -2.62], "O202": [1.43, -2.03, 3.92], "O197": [-4.34, -1.0, -1.43], "O250": [4.31, -1.12, -1.61], "O98": [-2.5, -2.37, -4.71], "Hf49": [4.0, -4.09, -2.22]}, "top, those over 0.1 Å from the start": {"H264": [0.0, 0.0, 0.0], "O262": [-1.01, -0.63, -0.85], "Si169": [1.06, 0.58, -1.08], "Si162": [0.63, -0.41, 1.51], "H263": [-1.9, -0.51, -0.51], "O210": [-0.93, -0.45, 1.91], "O233": [1.24, -0.8, -1.87], "O214": [0.3, 1.7, -1.94], "O235": [1.17, -1.9, 1.38], "O242": [2.63, 1.11, -1.12], "Hf46": [-0.59, -1.76, -2.61], "O241": [-3.06, 1.53, -1.31], "Si182": [-1.65, -0.02, 3.29], "Si186": [1.22, -3.01, 2.6]}, "end, those over 0.1 Å from the start": {"H264": [1.24, -0.02, 0.4], "O262": [-0.71, 0.79, -0.51], "Si169": [0.76, 0.69, -1.2], "Si162": [0.84, -0.59, 1.69], "H263": [-1.02, 0.29, 0.26], "O210": [-0.8, -0.51, 1.85], "O233": [0.94, -0.74, -1.93], "O214": [0.39, 1.83, -2.3], "O235": [1.22, -2.12, 1.53], "O209": [1.49, 0.38, 2.79], "O242": [2.44, 1.01, -1.18], "Hf46": [-0.63, -1.82, -2.86], "O213": [-2.01, 2.74, 0.99], "O241": [-3.25, 1.63, -1.34], "Si182": [-1.67, -0.15, 3.19], "O141": [3.61, 0.06, 0.97], "O194": [0.25, 2.64, 2.36], "Si185": [0.61, 1.55, 3.51], "Si165": [-2.82, 2.93, -0.4], "O243": [-2.18, -2.47, -1.93], "Si186": [1.28, -3.24, 2.72], "Si154": [3.78, 1.2, -0.17], "O232": [-1.36, -3.97, 0.61], "Hf50": [2.0, 3.07, -2.72], "O202": [1.51, -2.3, 4.01], "O197": [-4.51, -0.96, -1.46], "O250": [4.11, -1.37, -1.55], "O98": [-2.33, -2.29, -4.57], "Hf49": [3.98, -4.0, -2.18]}}, "other_routes_in_r²SCAN": ["Its top lies 0.00 eV over the given one's, and in it Si169–H264 also forms."], "run_times": ["r²SCAN relaxation in our DFT code (261 atoms): 95 s on 16 vCPUs (AMD EPYC).", "r²SCAN single point with a search for lower states in our DFT code, 2 runs (260 to 261 atoms): 261 to 615 s each on 16 vCPUs (AMD EPYC, AMD EPYC 9755).", "sketches of the reaction's routes from a model of springs: 4 s on 2 vCPUs (AMD EPYC).", "searches for saddles and their ends with a learned potential, and not DFT (263 atoms): 100 s on one shared H100.", "r²SCAN single point in our DFT code, 6 runs (263 atoms): 64 to 293 s each on 16 vCPUs (AMD EPYC, AMD EPYC 9755, Intel Xeon).", "r²SCAN relaxation of a reaction's end in our DFT code, 8 runs (260 to 263 atoms): 198 to 718 s each on 16 vCPUs (AMD EPYC, Intel Xeon, Intel Xeon 6975P-C).", "r²SCAN relaxation of a reaction's end in our DFT code, 5 runs (263 atoms): 15 to 20 s each on one H100.", "search of the reaction's routes with the learned potential PET-MAD (263 atoms): 1,367 s on 16 vCPUs (AMD EPYC).", "r²SCAN elastic band in our DFT code, 2 runs (263 atoms): 51 to 69 s each on one H100.", "r²SCAN single point with a search for lower states in our DFT code, 3 runs (263 atoms): 18 s each on one H100.", "HSE06 relaxation in our DFT code (261 atoms): 481 s on 32 vCPUs (AMD EPYC).", "HSE06 single point with a search for lower states in our DFT code (261 atoms): 63 s on one H200.", "HSE06 relaxation of a reaction's end in our DFT code, 2 runs (263 atoms): 21 to 24 s each on one H100.", "HSE06 elastic band in our DFT code (263 atoms): 180 s on one H100.", "HSE06 single point with a search for lower states in our DFT code, 4 runs (260 to 263 atoms): 59 to 60 s each on one H100.", "HSE06 relaxation of a reaction's end in our DFT code (260 atoms): 484 s on 32 vCPUs (Intel Xeon).", "HISS single point with a search for lower states in our DFT code, 4 runs (260 to 263 atoms): 76 to 77 s each on one H100.", "HISS single point with a search for lower states in our DFT code (261 atoms): 75 s on one H200.", "RPBE single point with a search for lower states in our DFT code, 4 runs (261 to 263 atoms): 12 to 13 s each on one H100.", "RPBE single point with a search for lower states in our DFT code (260 atoms): 280 s on 16 vCPUs (AMD EPYC 9755).", "r²SCAN+rVV10 single point with a search for lower states in our DFT code, 4 runs (261 to 263 atoms): 14 s each on one H100.", "r²SCAN+rVV10 single point with a search for lower states in our DFT code (260 atoms): 392 s on 16 vCPUs (AMD EPYC 9755).", "r²SCAN displacements of hydrogen in our DFT code, 3 runs (263 atoms): 427 to 515 s each on 16 vCPUs (AMD EPYC 9755, Intel Xeon 6975P-C)."]}